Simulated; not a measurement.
{"formula": "SmAu3Al7", "space_group": "R-3c", "property": "surface energy and work function", "of": {"face": "(0 0 0 1)", "termination": "half a plane of Sm, with 3 Al at 0.62 Å beneath it as cut"}, "method": {"name": "r²SCAN on a slab", "program": "our DFT code", "known_error": "In our r²SCAN tests, work functions were 0.2 eV too low on average and up to 0.7 (37 faces of 16 crystals), and five elements' mean surface energies within 21% of measurement; compounds' are untested."}, "notes": ["The surface stress is rough: in our test on one face of a metal, it went from 0.8 to 1.9 N/m with the mesh and the thickness.", "The cut leaves half of one plane on each side, and a face that ends in a whole plane can have very different values.", "The cut breaks 15.9 Al–Al (2.87 to 2.89 Å), 10.6 Au–Al (2.58 Å), 10.6 Sm–Al (3.30 to 3.38 Å) and 5.3 Sm–Au (3.25 Å) bonds per nm², for the two new faces together.", "The slab is bare and stoichiometric. A learned potential (PET-OMat) chose its cut and starting positions, from which r²SCAN relaxed it. A reconstruction may have been missed, and no other thickness was tried.", "The values leave out spin–orbit coupling.", "The remaining notes are on the crystal's structure and ground state.", "Sm is calculated as trivalent, with its 4f electrons held in the core, so their moment and levels are left out. Its PAW file is pslibrary's, regenerated with an added f projector that was set by agreement with VASP.", "The ground state's values with spin–orbit coupling are our DFT code's without it, plus the changes that VASP finds in r²SCAN, since our DFT code can't add it with our PAW files that hold 4f electrons in the core."], "values": {"surface_energy_J_per_m2": 1.65, "work_function_eV": 3.91, "tensile_surface_stress_averaged_over_directions_N_per_m": 1.2, "outer_atoms_move_out_from_slab_middle_A": {"Sm": -0.14}}, "structure": {"cell": {"a": 8.086, "c": 21.027}, "sites": [["Sm", "6b", 0, 0, 0], ["Au", "18e", 0.3235, 0, 0.25], ["Al", "6a", 0, 0, 0.25], ["Al", "36f", 0.01, 0.2045, 0.1371]], "relaxed_in": "r²SCAN", "starting_structure": "a measured one from the Crystallography Open Database", "slab": {"atoms": 88, "thickness_A": 14.0, "surface_cell": {"a": 8.09, "b": 14.0, "gamma": 90.0}}}, "ground_state": {"method": "r²SCAN", "program": "our DFT code", "energy_above_hull_meV_per_atom": 5, "magnetic_order_without_4f_moments": "none"}, "notes_on_the_results": {"notes": ["Another cut of this face gives 1.64 J/m², as the mean of its two sides."]}, "run_times": {"this_property": ["The learned potential PET-OMat, first guess at the structure, which DFT may not use (22 atoms): 10 s on 4 vCPUs (AMD EPYC).", "The learned potential PET-OMat, screening and relaxations of candidate slabs, 4 runs (at most 112 atoms): from 1.7 min (1 face) to 5.7 min (14 faces) on 16 vCPUs, summing to 11 min.", "Our DFT code, r²SCAN relaxation in a fixed cell, 6 runs (cell with vacuum): from 82 s (44 atoms, 25 k-points, 9 steps) to 18 min (88 atoms, 15 k-points, 11 steps) on 16 vCPUs, summing to 32 min.", "Our DFT code, r²SCAN single point, 11 runs: from 42 s (44 atoms, 49 k-points, cell with vacuum) to 6.8 min (88 atoms, 28 k-points, cell with vacuum) on 16 vCPUs, summing to 31 min.", "Together these used 20 vCPU-hours.", "These runs were for 6 cuts of its faces together."]}}